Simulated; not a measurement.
{"step": "Co(Cp)* → Co* + (Cp)*", "abbreviations": {"Cp": "cyclopentadienyl, C5H5"}, "face": "CoSi₂(110)", "about": "Part of a network of reactions for the thermal atomic layer deposition of CoSi2 on itself. The slab was cut from the crystal at rev-vdW-DF2's lattice (a = 5.349 Å), and is 7.6 Å thick, with its lowest 60% of atoms held and Co and Si outermost. In rev-vdW-DF2 its surface energy is 16% above that of the lowest face that was tried, (111), at chemical potentials midway between those of the film's equilibria with its two neighbouring solids. In rev-vdW-DF2's tests of this slab with Cl, CO and an adatom, a finer k-mesh than the energies' moved an energy of adsorption by up to 0.03 eV (1.8%), a wider cell (where the site was the same) by 0.02 eV (1.3%), and more held layers by 0.03 eV (1.8%), where the percentages are of those energies' mean size.", "method": "Plane-wave PAW DFT in our DFT code. rev-vdW-DF2 made the structures and vibrations, from starts that learned potentials proposed, and r²SCAN+rVV10, optB88-vdW and RPBE are single points on those structures. optB88-vdW is close kin to rev-vdW-DF2, so their agreement shows little, and RPBE has no dispersion, so it binds large fragments too weakly. A star marks what is adsorbed. Each fragment is alone in its cell on a clean face, where a film that grows is crowded and rough. Energies are electronic, with no zero-point energy unless they say so. The slab is Co30Si60, with its lowest 54 atoms held, in a cell of 1.21 nm² by 25 Å, with a dipole correction. Its k-mesh is 2×2 shifted for structures and 3×3 shifted for energies, which are extrapolated from a Gaussian smearing of 0.2 eV. Each energy had a search for lower electronic states. rev-vdW-DF2's also tested for a magnet, and the other methods have spin only where it found one. Wavenumbers are with the slab held still, so by the reduced mass the stretch of a bond to one of its atoms is too low, by up to about half where that atom is much the lighter. Reactants and products are each at their lowest found, and apart, from runs that aren't among those timed here. Atoms count as bonded within 1.22 times the sum of their covalent radii plus 0.1 Å, and hollows of different stacking aren't told apart.", "search": "The learned potential PET-MAD began 32 scans, and refined the lowest, which it also tried at 24 other places. Another learned potential climbed from 32 copies of the lowest tops. DFT tried 4 of the lowest paths, and a lower one may exist. Moves between sites and conformers are taken to be faster than the step. One calculator jumped between all these structures, which is the likely cause of any warning on its trajectory's energy.", "known_errors": ["Against 15 barriers of small molecules on Ru, Rh, Ir and NiAl, derived from measurements (three are those of functionals that match molecular beams, one of them RPBE), the mean absolute error was 0.41 eV (46% of the mean size) in rev-vdW-DF2, 0.50 (55%) in r²SCAN+rVV10, 0.35 (39%) in optB88-vdW and 0.16 (18%) in RPBE. On average rev-vdW-DF2 put the 7 from the gas 0.56 eV (77%) too low, the 5 splittings on the surface 0.29 eV (31%) too low and the 3 recombinations 0.28 eV (22%) too high. In rev-vdW-DF2, 29 differences between them of over 0.2 eV (0.87 on average) were 58% off, and 86% had the right sign. So rev-vdW-DF2 missed our pass mark (0.2 eV and 25%, with differences under 50% off and 85% right in sign). RPBE met it. Trends between faces are barely tested. No measured case had a halogen, a precursor or a large ligand, or was on Mo or a silicide.", "In all 26 whole reactions that were checked against tabulated enthalpies (of metal halides, carbonyls and RuO₄), all four methods put the way from the gaseous precursor to the film too far uphill, by a mean 1.6 to 1.9 eV a molecule (47% to 57% of the mean size). Their spread doesn't show this error, and how it's shared among the steps is unknown.", "A random 162 steps were searched again on PET-MAD alone, about three times as hard and from another seed. In rev-vdW-DF2 its top was over 0.1 eV lower (about 14% of a typical barrier) in 24, and that much higher in 11. Only 10 of the lower ones were converged saddles that lead to the products, and those were at most 0.5 eV lower.", "As a test of the program alone, VASP made r²SCAN+rVV10 single points on the same structures for 1099 steps of smaller fragments without spin. Its barriers differed from our DFT code's by a mean 0.004 eV (0.6% of their mean size), and by at most 0.03."], "outcome": "The top is a saddle that was converged on DFT's forces, with a negative curvature along its mode. DFT relaxations from its two sides gave the structures before and after it. Those could stop at 0.05 eV/Å, so either may be a shelf and no true minimum.", "top_above_the_reactants_eV": {"rev-vdW-DF2": 0.39, "r²SCAN+rVV10": 0.43, "optB88-vdW": 0.29, "RPBE": 0.19, "range": "0.24 eV, 74% of their mean size (0.14 eV without RPBE)"}, "reaction_energy_eV": {"rev-vdW-DF2": -0.43, "r²SCAN+rVV10": -0.44, "optB88-vdW": -0.53, "RPBE": -0.49, "range": "0.10 eV, 21% of their mean size (0.10 eV without RPBE)", "signs": "agree"}, "rates": {"about": "By transition-state theory, at kT/h over the highest in free energy of the top and the two sides, with no tunnelling, diffusion or count of equivalent paths. Where two fragments meet, a constant is per site, and is to be multiplied by both coverages. The adsorbate's atoms vibrate harmonically on a rigid slab, with imaginary modes and those under 50 cm⁻¹ raised to that, which understates the entropy of what is loosely bound.", "°C": [200, 300, 400], "forward": {"rev-vdW-DF2_zero_point_change_to_the_top_eV": -0.04, "rev-vdW-DF2_prefactor_over_the_top_at_300_°C_per_s": "5.3e+13", "log10_rate_constant_per_s": {"rev-vdW-DF2": [10.0, 10.7, 11.2], "r²SCAN+rVV10": [9.5, 10.3, 10.9], "optB88-vdW": [11.0, 11.5, 11.9], "RPBE": [12.1, 12.4, 12.7], "range": [2.6, 2.1, 1.8], "range_without_RPBE": [1.5, 1.2, 1.0]}}, "backward": {"rev-vdW-DF2_zero_point_change_to_the_top_eV": -0.03, "rev-vdW-DF2_prefactor_over_the_top_at_300_°C_per_s": "3.5e+14", "log10_rate_constant_per_s": {"rev-vdW-DF2": [6.1, 7.7, 8.8], "r²SCAN+rVV10": [5.5, 7.2, 8.4], "optB88-vdW": [6.0, 7.6, 8.7], "RPBE": [7.5, 8.8, 9.7], "range": [2.0, 1.6, 1.3], "range_without_RPBE": [0.6, 0.5, 0.4]}}}, "in_rev-vdW-DF2": {"apart": {"Co(Cp)*": "Co to 4 Co and 6 Si; C to 1 Si; C to 1 Co (×2)", "Co*": "Co to 4 Co and 6 Si", "(Cp)*": "C to 1 Co; C to 1 Si (×3); C to 1 Co and 1 Si"}, "along_the_path": {"before": {"eV_against_the_top_on_the_structures_mesh": -0.03, "parting_Co1–C4_Å": 2.29, "bonded": "Co to 4 Co and 6 Si; C to 1 Co; C to 1 Si (×2)"}, "top": {"eV_against_the_top_on_the_structures_mesh": 0.0, "parting_Co1–C4_Å": 2.67, "bonded": "Co to 4 Co and 6 Si; C to 1 Si (×2)"}, "after": {"eV_against_the_top_on_the_structures_mesh": -0.3, "parting_Co1–C4_Å": 3.68, "bonded": "Co to 4 Co and 6 Si; C to 1 Si; C to 1 Co"}}, "at_the_top": {"bonds_to_the_slab_Å": {"Co1–Si(s)": [2.34, 2.35, 2.36, 2.37, 2.44, 2.44], "Co1–Co(s)": [2.58, 2.61, 2.65, 2.66], "C4–Si(s)": [2.4], "C6–Si(s)": [2.23]}, "own_bonds_Å": {"C2–C4": 1.43, "C4–C6": 1.45, "C6–C8": 1.44, "C2–C10": 1.43, "C8–C10": 1.39}, "bader_charge_e": -0.5, "bader_charges_e": {"Co1": -0.18, "C2": -0.1, "C4": -0.16, "C6": -0.26, "C8": -0.06, "C10": -0.04}, "work_function_eV": {"clean": 5.09, "with_it": 4.57}, "d_band_centre_of_the_bonded_atoms_when_clean_eV": -1.32, "largest_move_of_a_slab_atom_Å": 0.13, "wavenumbers_cm-1": "40i 67 81 145 162 171 191 192 211 525 564 722 740 776 783 808 824 873 965 983 1032 1047 1086 1225 1299 1323 1383 1427 2987 3093 3117 3125 3136", "structure_Å": "Co1 0.00 0.00 -0.05; C2 2.58 0.42 2.46; H3 2.50 1.49 2.65; C4 1.47 -0.42 2.14; H5 0.41 -0.13 2.16; C6 1.94 -1.80 2.21; H7 1.28 -2.67 2.27; C8 3.29 -1.75 2.70; H9 3.91 -2.62 2.92; C10 3.66 -0.42 2.85; H11 4.63 -0.06 3.19; Co(s) 0.66 -1.81 -1.81; Co(s) -0.60 1.71 -1.88; Si(s) 1.34 0.43 -1.92; Si(s) -1.30 -0.50 -1.94; Co(s) -2.51 -0.90 -0.02; Co(s) 2.51 0.85 0.08; Si(s) -0.73 -2.33 -0.04; Si(s) -1.94 1.34 0.04; Si(s) 2.00 -1.40 0.02; Si(s) 0.67 2.28 -0.03"}}, "run_times": ["a search for a fragment's poses with the learned potential PET-MAD (101 atoms): 1,024 s on 16 vCPUs (Intel Xeon).", "a search for a step's saddles with the learned potential PET-MAD (101 atoms): 1,995 s on 16 vCPUs (AMD EPYC).", "rev-vdW-DF2 search for a saddle and its ends in our DFT code, with the learned potential PET-MAD choosing the steps, 2 runs (101 atoms): 516 to 1,083 s each on 16 vCPUs (AMD EPYC).", "rev-vdW-DF2 relaxation of a slab in our DFT code (90 atoms): 25 s on 16 vCPUs (AMD EPYC).", "rev-vdW-DF2 single point on a slab in our DFT code, with a search for lower electronic states, 3 runs (90 to 101 atoms): 59 to 470 s each on 16 vCPUs (AMD EPYC, Intel Xeon).", "r²SCAN+rVV10 single point on a slab in our DFT code, with a search for lower electronic states, 2 runs (90 to 101 atoms): 126 to 132 s each on 16 vCPUs (AMD EPYC).", "optB88-vdW single point on a slab in our DFT code, with a search for lower electronic states, 2 runs (90 to 101 atoms): 49 to 154 s each on 16 vCPUs (AMD EPYC, Intel Xeon).", "RPBE single point on a slab in our DFT code, with a search for lower electronic states, 2 runs (90 to 101 atoms): 38 to 91 s each on 16 vCPUs (AMD EPYC, Intel Xeon).", "searches for saddles and their ends with a learned potential, and not DFT (101 atoms): 48 s on one shared H100.", "rev-vdW-DF2 force constants of an adsorbate by finite differences in our DFT code, 2 runs (101 atoms): 458 to 790 s each on 16 vCPUs (AMD EPYC, Intel Xeon)."]}